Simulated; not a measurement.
{"formula": "Zr5NbFe4", "space_group": "P4/mmm", "property": "magnetic ground state among collinear orders", "method": {"name": "r²SCAN", "program": "dft", "known_error": "On metals of V to Ni other than oxides and halides in our tests, it told rightly whether a magnet has a net moment or is an antiferromagnet in 82 of 96, made strong magnets' net moments 14% too large on average, and gave moments to 13 of 22 that have no magnetic order. Its competing phases and elements may have used any of our builds. Put on one zero, their energies agreed within 0.13 meV per atom in nine of ten, but about one magnetic run in fifty ended in another state."}, "notes": ["The moments are spins alone, and a site's is that within a sphere whose radius is about 0.4 of its atom's shortest bond.", "A label such as Zr3 counts that element's sites, in the structure's order.", "r²SCAN puts the magnetic metals Cr, Fe and Co too low in energy beside many of their compounds, so one that has been made can seem unstable, most of all where that element is among its competing phases.", "Plain r²SCAN's moments in the antiferromagnetic metals that we tested were about right where the measured ones are large, but 1 to 2 μB too high where those are about 2 μB or less. Plain r²SCAN also gives moments, small or large, to many metals that have no magnetic order."], "caution": "Some of these results are doubtful; see the notes after them.", "structure": {"cell": {"a": 3.212, "c": 16.572}, "sites": [["Zr", "1a", 0, 0, 0], ["Zr", "2g", 0, 0, 0.1898], ["Zr", "2g", 0, 0, 0.3797], ["Nb", "1d", 0.5, 0.5, 0.5], ["Fe", "2h", 0.5, 0.5, 0.0952], ["Fe", "2h", 0.5, 0.5, 0.2866]], "relaxed_in": "r²SCAN", "starting_structure": "a guess, made by putting other elements into a known structure and scaling its cell"}, "values": {"magnetic_order": "antiferromagnetic", "kind_of_order_is_decided_in_this_method": true, "net_moment_μB_per_formula_unit": 0.0, "site_moments_μB": {"Zr3": [0.23, -0.23], "Nb": [0.08, -0.08], "Fe1": [1.53, -1.53], "Fe2": [1.63, -1.63]}, "list_of_orders": [{"order": "the ground state's order (spins opposed in all of the Fe1–Fe1 pairs at 3.16 Å, all of the Fe1–Fe2 pairs at 3.17 Å, none of the Fe1–Fe1 pairs at 3.21 Å and none of the Fe2–Fe2 pairs at 7.07 Å)", "energy_meV_per_magnetic_atom": -34}, {"order": "spins opposed in all of the Fe1–Fe1 pairs at 3.16 Å, all of the Fe1–Fe2 pairs at 3.17 Å, none of the Fe1–Fe1 pairs at 3.21 Å and all of the Fe2–Fe2 pairs at 7.07 Å", "energy_meV_per_magnetic_atom": -26}, {"order": "spins opposed in none of the Fe1–Fe1 pairs at 3.16 Å, all of the Fe1–Fe2 pairs at 3.17 Å, none of the Fe1–Fe1 pairs at 3.21 Å and none of the Fe2–Fe2 pairs at 7.07 Å", "energy_meV_per_magnetic_atom": -22}, {"order": "parallel spins on Fe1 and Fe2 with Zr1 and Zr2 opposed", "energy_meV_per_magnetic_atom": 0}]}, "ground_state": {"method": "r²SCAN", "program": "dft", "energy_above_hull_meV_per_atom": 127}, "notes_on_the_results": {"notes": ["By their coarse meshes of k-points, the list's energies can be several meV off.", "Spins are opposed in all of the Fe1–Fe1 pairs at 3.16 Å and in all of the Fe1–Fe2 pairs at 3.17 Å.", "This is the lowest state found from 40 collinear starts. The list's distances and energies, per Fe, are from rougher runs with fewer k-points, on one structure close to the final one. With the two compared states relaxed and with the full k-points, this state lies 23 meV per Fe below the state whose large Fe spins are parallel. The list leaves out further states, from −2.0 up."]}}